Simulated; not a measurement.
{"formula": "Cs2(UO2)2(SeO4)3", "space_group": "P-42_1m", "property": "spin–orbit splittings at the band edges", "method": {"name": "r²SCAN with spin–orbit coupling", "program": "dft", "known_error": "In our tests on 11 semiconductors with no atom heavier than tellurium, r²SCAN's split-off energies were typically 5% under the measured ones (in Carrier and Wei, arXiv:cond-mat/0403409), while its gaps are usually too narrow, and its spin splittings have had only one test against measurement (Sakano et al., arXiv:1205.3005)."}, "notes": ["The bands, and so the gap, were made self-consistent with spin–orbit coupling, with no atom moved.", "Coordinates of k are in the reciprocal axes of the conventional cell.", "The remaining notes are on the crystal's structure and ground state.", "Where empty 5f levels set the gap, that in r²SCAN can be far narrower than a hybrid functional's, and we haven't tested it against measurement.", "With spin–orbit coupling a gap in r²SCAN is usually too narrow, so it needn't be nearer the real one than the gap without."], "caution": "The crystal's structure or ground state is in some doubt; see the notes after the results.", "values": {"r²SCAN_gap_without_the_coupling_eV": 2.74, "r²SCAN_gap_with_the_coupling_eV": 2.49, "valence_top_at": "near k = (0.17, 0, 0.25)", "conduction_bottom_at": "near k = (0.17, 0, 0.25)", "valence_spin_splitting_meV": 15, "conduction_spin_splitting_meV": 9}, "structure": {"cell": {"a": 9.937, "c": 8.285}, "sites": [["Cs", "2a", 0, 0, 0], ["Cs", "2c", 0, 0.5, 0.1566], ["U", "4e", 0.1972, 0.6972, 0.6502], ["Se", "2b", 0, 0, 0.5], ["Se", "4e", 0.3306, 0.8306, 0.2516], ["O", "4e", 0.1155, 0.6155, 0.4883], ["O", "4e", 0.2302, 0.7302, 0.1578], ["O", "4e", 0.2786, 0.7786, 0.8143], ["O", "4e", 0.3183, 0.8183, 0.4497], ["O", "8f", 0.0101, 0.3003, 0.8001], ["O", "8f", 0.0829, 0.1005, 0.3787]], "relaxed_in": "r²SCAN", "starting_structure": "a measured one from the Crystallography Open Database"}, "ground_state": {"method": "r²SCAN", "program": "dft", "energy_above_hull_meV_per_atom": 0, "magnetic_order": "none"}, "notes_on_the_results": {"notes": ["Without the coupling, neither edge is a threefold level that lies clear of the other bands, so no split-off energy is given.", "Spins at the valence edge: the band's two branches lie 15 meV apart. The edge is a valley away from the k-points at which time reversal makes them meet, so it has no linear coefficient. Of such points the band comes nearest to the edge at Z, 11 meV lower, near which its branches part by 2αk, with α of 0.07 eV Å across [0 0 1] and next to nothing along it.", "Spins at the conduction edge: the band's two branches lie 9.1 meV apart. The edge is a valley away from the k-points at which time reversal makes them meet, so it has no linear coefficient. Of such points the band comes nearest to the edge at Z, 2.0 meV higher, near which its branches part by 2αk, with α of 0.06 eV Å across [0 0 1] and next to nothing along it.", "The remaining notes are on the crystal's structure and ground state.", "The ground state's band edges weren't searched for again with spin–orbit coupling, so its gap with that may be too wide."]}, "run_times": {"this_property": ["r²SCAN+SOC single point with band energies (46 atoms, 3×3×3 k-mesh, with a search for the band edges over many further k-points): 5.0 min on 16 vCPUs (AMD EPYC)."]}}